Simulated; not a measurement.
{"formula": "PtSnSe", "space_group": "Pca2_1", "property": "point defect", "of": {"defect": "I on Se's site"}, "method": {"name": "DD-RSH-CAM supercell at one k-point, with the atoms held where r²SCAN left them after a search in PBEsol, and corrected for its size", "program": "VASP 6.6.1, with our DFT code for the band gap and the permittivities, and pydefect 0.10.1 for the correction", "known_error": "Seventeen donors' levels were 0.19 eV from measured ones on average, but the six deeper than 0.1 eV were 0.4 off and the worst 1.7."}, "notes": ["Charges from +1 to −1 were calculated, in a supercell of 48 atoms whose images lie 10.9 Å apart. There, at one mean-value k-point, away from Γ, VASP relaxed ten defect structures with PBEsol, and then, with r²SCAN, the best at each charge that the defect held. A relaxation stops, often at its first step in the second functional, once it is predicted to gain under 4 meV more in the first or 8 meV in the second, and that gain is counted. One that runs out of steps may have up to 50 meV left. The size correction (after Kumagai and Oba) uses a static permittivity of 25 to 29 by axis.", "Only the nearest neighbours are listed, so longer bonds may be left out.", "A shallow level's depth isn't the hybrid's own, since the model takes its mass and permittivity from the study in r²SCAN."], "caution": "Some of these results are doubtful; see the notes after them.", "values": {"host_band_gap_eV": 0.46, "stable_charges": [1, 0], "further_charges_may_be_stable": true, "transition_levels": [{"charges": "+1/0", "above_valence_band_eV": 0.46, "below_conduction_band_eV": 0.0, "kind": "shallow donor"}]}, "structure": {"cell": {"a": 6.319, "b": 6.335, "c": 6.297}, "sites": [["Pt", "4a", 0.0009, 0.2457, 0], ["Sn", "4a", 0.1207, 0.6276, 0.1201], ["Se", "4a", 0.1223, 0.1286, 0.3783]], "relaxed_in": "r²SCAN", "starting_structure": "a calculated one from the Materials Cloud three-dimensional crystals database, as copied in the data set Massive Atomic Diversity"}, "ground_state": {"method": "r²SCAN", "program": "our DFT code", "energy_above_hull_meV_per_atom": 0, "magnetic_order": "none"}, "notes_on_the_results": {"notes": ["VASP then ran DD-RSH-CAM on two of the defect's structures and on the perfect cell, with the atoms held. Those are the states that were stable in r²SCAN or might become so, and the hybrid hasn't tested any other charge. The valence-band top is the perfect cell's highest level, moved by r²SCAN's step from its k-point to the true top, and the gap of 0.5 eV is DD-RSH-CAM's by our DFT code. These values leave out spin–orbit coupling, which hardly changes the ground state's gap. DD-RSH-CAM's share of exact exchange falls from 100% at short range to 5% at long range, which is the inverse of the crystal's electronic permittivity, and is half way between at 0.4 Å. Where a band edge is made of d levels whose shell isn't full, DD-RSH-CAM's gap can be far too wide: by 1 to 3 eV in the monoxides from MnO to NiO (Liu et al., 2020, J. Phys.: Condens. Matter 32, 015502). In our tests it is 0.7 eV too wide in TiO₂, whose shell is empty, and in LiCoO₂, whose cobalt has no moment, it is 6.5 eV where HSE06 gives 4.2.", "As the Fermi level rises through the gap, the defect's charge goes from +1 to 0. (+1/0) is shallow: no deeper state of its electron was found, and a hydrogen-like model with a calculated band mass of 0.18 free-electron masses binds it by under 0.01 eV. No negative state was found to be stable in the gap.", "Counting from the valence-band top, the study from r²SCAN's energies, in HSE06's gap of 0.6 eV, has (+1/0) shallow, under 0.01 eV from the conduction-band bottom by a hydrogen-like model.", "At a charge of +1, it has 3 Pt at 2.69 to 2.72 Å and 1 Sn at 2.90 Å, where Se had 3 Pt at 2.61 Å and 1 Sn at 2.66 Å.", "In DD-RSH-CAM some of the charge is in a band at a charge of 0, so that state is left out.", "This method can miss carriers that trap themselves on low-spin Co in its oxides, so it may miss one on Pt here, and a shallow level may in truth be deep. At a charge of −1 the extra electrons spread widely from each of the search's usual starting structures that settled in PBEsol, whose conduction band lies too low. So four distorted starting structures were relaxed again at a k-point where that band lies 0.20 eV higher. None gave a settled structure with those electrons localised in the gap. A DX centre isn't ruled out.", "These further numbers aren't settled. A state at a charge of 0 isn't counted, since some of the charge is in a band. If it is counted, then by DD-RSH-CAM's own states, at +1 and 0, (+1/0) lies 0.30 eV inside the conduction band. The energy of so spread an electron depends on the cell. At its one k-point, the perfect crystal's lowest empty level lies 0.47 eV above the conduction-band bottom, and the electron gains up to 0.10 eV by exchange with itself.", "The remaining notes are on the crystal's structure and ground state.", "In r²SCAN, a gap as narrow as this crystal's is often half the real one, or less."]}, "run_times": {"this_property": ["Our DFT code, r²SCAN DFPT permittivity and Born charges with their ground state (12 atoms, 150 k-points, 576-point k-mesh for the density and further k-points of its own for the field's response): 4.1 min on 16 vCPUs (AMD EPYC).", "Our DFT code, RPA@r²SCAN dielectric matrix at one q-point with its ground state (12 atoms, 2 k-points, 1,052 empty bands, 150 eV screening cutoff): 22 s on 16 vCPUs (AMD EPYC).", "Our DFT code, DD-RSH-CAM single point, 2 runs (12 atoms, 54 k-points): 90 s to 1.7 min each on 16 vCPUs (AMD EPYC).", "Our DFT code, DD-RSH-CAM's screened stand-in single point with band energies, 2 runs (12 atoms, 54 k-points): 2.2 min (bands at 1 k-point) and 3.1 min (bands at 6 k-points) on 16 vCPUs (AMD EPYC).", "Our DFT code, r²SCAN single point (12 atoms, 36 k-points): 12 s on 4 vCPUs (AMD EPYC).", "Our DFT code, HSE06 single point with band energies, 2 runs (12 atoms, 54 k-points): 1.8 min (bands at 1 k-point) and 2.9 min (bands at 6 k-points) on 16 vCPUs (AMD EPYC).", "Our DFT code, HSE06 single point (12 atoms, 54 k-points): 75 s on 16 vCPUs (AMD EPYC).", "Our DFT code, r²SCAN single point with band energies (12 atoms, 5×5×5 k-mesh, bands at 4 k-points): 19 s on 4 vCPUs (AMD EPYC).", "Our DFT code, r²SCAN DFPT Γ-point phonons, permittivity and Born charges with their ground state (12 atoms, 150 k-points, 576-point k-mesh for the density and further k-points of its own for the field's response): 5.6 min on 16 vCPUs (AMD EPYC).", "pydefect, finite-size charge corrections, 10 runs: 2 to 3 s each on 4 vCPUs, summing to 21 s.", "Its runs, timed or not, include those on the perfect crystal, and the semilocal search for the defect's structures."]}}